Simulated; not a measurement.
{"formula": "Ba3SrSi2O8", "space_group": "P-3m1", "property": "large polarons", "method": {"name": "r²SCAN, by Fröhlich's model and Feynman's solution of it, from the band masses, the Born charges and the vibrations at Γ", "program": "dft", "known_error": "In our tests on six simple semiconductors and halides, the electrons' coupling lay within 20% of the value that follows from measurements in five (listed by Devreese, arXiv:cond-mat/0004497) and was half of it in CuCl (whose measured phonon we took from memory), and holes, edges of d or f bands and compounds of Pb, Bi or Po weren't tested."}, "notes": ["Masses are in electron masses, at the polar phonons' energy from each band edge, and α is the Fröhlich coupling. The model leaves out short-range forces, which can trap a carrier whatever its α.", "The remaining notes are on the crystal's structure and ground state.", "The gap in r²SCAN is typically 20 to 30% too narrow, by our tests."], "caution": "Some of these results are doubtful; see the notes after them.", "values": {"electron_frohlich_coupling": null, "electron_polaron_binding_meV": null, "electron_polaron_mass_m_e": null, "hole_frohlich_coupling": null, "hole_polaron_binding_meV": null, "hole_polaron_mass_m_e": null, "mean_longitudinal_polar_phonon_meV": null}, "structure": {"cell": {"a": 5.871, "c": 7.515}, "sites": [["Ba", "1a", 0, 0, 0], ["Ba", "2d", "1/3", "2/3", 0.3234], ["Sr", "1b", 0, 0, 0.5], ["Si", "2d", "1/3", "2/3", 0.7869], ["O", "2d", "1/3", "2/3", 1.0009], ["O", "6i", 0.1833, 0.8167, 0.7046]], "relaxed_in": "r²SCAN", "starting_structure": "a calculated one, made by putting other elements into a structure from the Materials Project or the Crystallography Open Database and relaxing it with the learned potential PET-OMat"}, "ground_state": {"method": "r²SCAN", "program": "dft", "energy_above_hull_meV_per_atom": 43, "magnetic_order": "none"}, "notes_on_the_results": {"notes": ["A vibration at Γ is imaginary, at 51i cm⁻¹, so the crystal would distort. That vibration's kinetic energy is 48% O and 47% Ba.", "ε∞ is 3.25. What follows is for the undistorted crystal, and leaves out any vibration that stays imaginary with the long wave's own field. By the others, 1/ε∞ − 1/ε₀, as a mean over directions, is 0.242. The longitudinal polar modes that screen most lie between 21 and 123 meV. One mean stands for them only roughly. Of all this, only ε∞ counts as a value.", "Electrons, at Γ: the conductivity mass is 0.55, and α uses ⟨√m⟩² = 0.67, over 3 bands. Summed over the polar modes, α is 3.54, and with a mean phonon of 46 meV the length √(ħ/2mω) is 11.2 Å. The polaron is bound by 171 meV, and its mass is 1.2. The bands' mixing, which is left out, would make the polaron heavier. None of these numbers for the electrons counts as a value, since the crystal would distort.", "Holes, at Γ: the conductivity mass is 3.5, and α uses ⟨√m⟩² = 3.2, over 2 bands. Summed over the polar modes, α is 7.86, and with a mean phonon of 45 meV the length √(ħ/2mω) is 5.1 Å. The polaron is bound by 430 meV, and its mass is 180. With the band's anisotropy, the coupling is taken to add to the polaron's mass as α = 8.67 would in a round band. The bands' mixing, which is left out, would make the polaron heavier. By direction and band, the masses run from about 1.4 to 9.4 or more, so one mass stands for them only roughly. The polaron's binding and mass are unsure, since so strongly coupled a carrier may well trap itself and hop, which a large polaron's model doesn't describe. None of these numbers for the holes counts as a value, since the crystal would distort, and since in r²SCAN another valley at K, or a flat stretch of the band, lies within 0.05 eV of their edge, and the model leaves that out."]}, "run_times": {"this_property": ["r²SCAN DFPT Γ-point phonons, permittivity and Born charges with their ground state (14 atoms, 48 k-points, further k-points of its own for the field's response): 19 s on 16 vCPUs (AMD EPYC).", "r²SCAN single point with band energies, 3 runs (14 atoms, 48 k-points): from 9 s (bands at 4 k-points) to 21 s (bands at 56 k-points) on 4 vCPUs (Intel Xeon), summing to 40 s.", "Together these used 7.7 vCPU-minutes."]}}